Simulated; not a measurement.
{"formula": "Nb3Si", "space_group": "I-4", "property": "surface energy and work function", "of": {"face": "(1 0 0)", "termination": "Nb, with Si at 0.08 Å beneath it as cut"}, "method": {"name": "r²SCAN on a slab", "program": "dft", "known_error": "In our r²SCAN tests, work functions were 0.2 eV too low on average and up to 0.7 (37 faces of 16 crystals), and five elements' mean surface energies within 21% of measurement; compounds' are untested."}, "notes": ["The surface stress is rough: in our test on one face of a metal, it went from 0.8 to 1.9 N/m with the mesh and the thickness.", "The cut breaks 34.0 Nb–Nb (2.90 to 3.23 Å) and 18.9 Nb–Si (2.60 to 2.90 Å) bonds per nm², for the two new faces together.", "The slab is bare and stoichiometric. A learned potential (PET-OMat) chose its cut and starting positions, from which r²SCAN relaxed it. A reconstruction may have been missed, and no other thickness was tried."], "caution": "The crystal's structure or ground state is in some doubt; see the notes after the results.", "structure": {"cell": {"a": 10.294, "c": 5.145}, "sites": [["Nb", "8g", 0.0142, 0.1428, 0.2359], ["Nb", "8g", 0.0823, 0.5968, 0.0125], ["Nb", "8g", 0.1924, 0.7166, 0.4962], ["Si", "8g", 0.0264, 0.2086, 0.7324]], "relaxed_in": "r²SCAN", "starting_structure": "a calculated one from the Materials Project", "slab": {"atoms": 32, "thickness_A": 10.3, "surface_cell": {"a": 5.15, "b": 10.29, "gamma": 90.0}}}, "values": {"surface_energy_J_per_m2": 2.54, "work_function_eV": 3.93, "tensile_surface_stress_averaged_over_directions_N_per_m": 3.1, "outer_atoms_move_out_from_slab_middle_A": {"Nb": -0.28}}, "ground_state": {"method": "r²SCAN", "program": "dft", "energy_above_hull_meV_per_atom": 47, "magnetic_order": "none"}, "notes_on_the_results": {"notes": ["The remaining notes are on the crystal's structure and ground state.", "Another structure of this formula, a measured one (COD 2106741) in space group P4_2/n, lies 36 meV per atom below the crystal."]}, "run_times": {"this_property": ["The learned potential PET-OMat, screening and relaxations of candidate slabs, 3 runs (at most 112 atoms): from 58 s (1 face) to 3.4 min (14 faces) on 16 vCPUs (Intel Xeon), summing to 5.9 min.", "r²SCAN relaxation in a fixed cell, 4 runs (cell with vacuum): from 5.0 min (32 atoms, 49 k-points, 8 steps) to 21 min (48 atoms, 25 k-points, 12 steps) on 16 vCPUs (AMD EPYC), summing to 46 min.", "r²SCAN single point, 7 runs: from 58 s (32 atoms, 66 k-points, cell with vacuum) to 3.6 min (48 atoms, 49 k-points, cell with vacuum) on 16 vCPUs (AMD EPYC), summing to 13 min.", "Together these used 17 vCPU-hours.", "These runs were for 4 cuts of its faces together."]}}